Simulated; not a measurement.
{"formula": "Al2O3", "space_group": "R-3c", "property": "the elastic constants, and the bulk, shear and Young's moduli", "method": {"name": "small strains, starting from the crystal as relaxed in r²SCAN+D4", "program": "our DFT code", "run_in": "r²SCAN+D4", "as_run": ["Our DFT code strained the relaxed crystal, in r²SCAN+D4."], "in_general": "The cell is strained slightly along each independent direction, its atoms are relaxed, and the elastic constants are read from the stresses, in the ground state's own method and magnetic order. The moduli are Hill's means for a dense polycrystal at 0 K. They say how a perfect crystal gives at first, and nothing of when it yields or breaks. Our DFT code, VASP or ABINIT gives the forces and stresses, and our own scripts fit the constants to them. Outside our DFT code they also relax the atoms, and they correct VASP's stress for its cutoff."}, "notes": ["Our DFT code strained the relaxed crystal, in r²SCAN+D4."], "structure": {"cell": {"a": 4.748, "c": 12.963}, "sites": [["Al", "12c", 0, 0, 0.1481], ["O", "18e", 0.3064, 0, 0.25]], "relaxed_in": "r²SCAN+D4", "starting_structure": "a measured one from the Crystallography Open Database"}, "values": {"bulk_modulus_in_GPa": 260, "shear_modulus_in_GPa": 168, "Young's_modulus_in_GPa": 414}, "notes_on_the_results": {"notes": ["Elastic constants in GPa (atoms relaxed under strains of about 1%, x along a and y in the plane of a and b): C₁₁ = 507, C₁₂ = 165, C₁₃ = 122, C₃₃ = 510, C₄₄ = 154, C₁₄ = 21.5.", "A polycrystal, by Hill's mean: bulk modulus 260 GPa, shear modulus 168 GPa, Young's modulus 414 GPa, Poisson's ratio 0.23.", "A scan of these strained cells with the program dftd4 found no sharp step in D4."]}, "run_times": {"this_calculation": ["Our DFT code, r²SCAN+D4 relaxation in a fixed cell for the elastic constants, 4 runs (10 atoms, 6×6×6 k-mesh): from 17 s (4 steps) to 34 s (5 steps) on 16 vCPUs (Intel Xeon), summing to 99 s.", "Our DFT code, r²SCAN+D4 relaxation in a fixed cell for the elastic constants (10 atoms, 6×6×6 k-mesh, 2 steps): 12 s on 4 vCPUs (AMD EPYC).", "dftd4, D4 dispersion coefficients under strain (10 atoms): 1 s on 4 vCPUs (Intel Xeon).", "Together these used 27 vCPU-minutes."]}}